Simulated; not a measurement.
{"formula": "Bi2TeO6", "space_group": "P2_1/c", "property": "large polarons", "method": {"name": "r²SCAN, by Fröhlich's model and Feynman's solution of it, from the band masses, the Born charges and the vibrations at Γ", "program": "dft", "known_error": "In our tests on six simple semiconductors and halides, the electrons' coupling lay within 20% of the value that follows from measurements in five (listed by Devreese, arXiv:cond-mat/0004497) and was half of it in CuCl (whose measured phonon we took from memory), and holes, edges of d or f bands and compounds of Pb, Bi or Po weren't tested."}, "notes": ["Spin–orbit coupling is left out. Where an edge is made of the levels of Bi or Te, other than s levels, it can change that carrier's mass severalfold, and the other values change with the mass.", "Masses are in electron masses, at the polar phonons' energy from each band edge, and α is the Fröhlich coupling. The model leaves out short-range forces, which can trap a carrier whatever its α.", "Here k is in the reciprocal vectors of the cell that is given.", "The remaining notes are on the crystal's structure and ground state.", "With spin–orbit coupling a gap in r²SCAN is usually too narrow, so it needn't be nearer the real one than the gap without."], "caution": "The crystal's structure or ground state is in some doubt; see the notes after the results.", "structure": {"cell": {"a": 5.453, "b": 6.813, "c": 9.426, "beta": 123.48}, "sites": [["Bi", "4e", 0.2901, 0.1055, 0.7693], ["Te", "2a", 0, 0, 0], ["O", "4e", 0.1354, 0.0913, 0.2248], ["O", "4e", 0.2648, 0.7799, 0.0977], ["O", "4e", 0.3117, 0.1455, 0.0067]], "relaxed_in": "r²SCAN", "starting_structure": "a calculated one from the Open Quantum Materials Database"}, "values": {"electron_frohlich_coupling": 3.28, "electron_polaron_binding_meV": 176, "electron_polaron_mass_m_e": 3.0, "hole_frohlich_coupling": null, "hole_polaron_binding_meV": null, "hole_polaron_mass_m_e": null, "mean_longitudinal_polar_phonon_meV": 51}, "ground_state": {"method": "r²SCAN", "program": "dft", "energy_above_hull_meV_per_atom": 27, "magnetic_order": "none"}, "notes_on_the_results": {"notes": ["ε∞ is 4.17 and ε₀ is 14.1, and 1/ε∞ − 1/ε₀, as a mean over directions, is 0.168. The longitudinal polar modes that screen most lie between 22 and 86 meV. One mean stands for them only roughly.", "Electrons, at a point near k = (0.18, 0.38, −0.2): the conductivity mass is 1.4, and α uses ⟨√m⟩² = 1.3. Summed over the polar modes, α is 3.28, and with a mean phonon of 51 meV the length √(ħ/2mω) is 7.6 Å. The polaron is bound by 176 meV, and its mass is 3.0. By direction and band, the masses run from about 0.79 to 2.9 or more, so one mass stands for them only roughly.", "Holes, at a point near k = (0.08, 0.01, 0.33): the conductivity mass is 6.5, and α uses ⟨√m⟩² = 5.4. Summed over the polar modes, α is 6.59, and with a mean phonon of 52 meV the length √(ħ/2mω) is 3.7 Å. The polaron is bound by 392 meV, and its mass is 150. With the band's anisotropy, the coupling adds to the polaron's mass, to first order, as α = 8.71 would in a round band. By direction and band, the masses run from about 2.4 to 18 or more, so one mass stands for them only roughly. The polaron's binding and mass are unsure, since so strongly coupled a carrier may well trap itself and hop, which a large polaron's model doesn't describe. Many carriers would lie further from the edge than the band was followed, so the conductivity mass and the polaron's mass are rough. None of these numbers for the holes counts as a value, since in r²SCAN another valley, or a flat stretch of the band, lies within 0.05 eV of their edge, and the model leaves that out.", "Each band within 0.12 eV of an edge is calculated out to 0.4 Å⁻¹ from it, and interpolated smoothly between the calculated directions. The conductivity mass is from the carriers' mean squared speed in those bands, by Boltzmann's weights. Their kT is set to two fifths of the phonons' energy, so that a parabolic band's current would be carried at that energy.", "For the coupling and the range of masses, a band is taken as a parabola in each direction, which understates α and the polaron's mass where it flattens further out. Where it doesn't reach the phonons' energy, the parabola is fitted where it comes nearest to that, and is rough. In the coupling, a split-off band counts by its Boltzmann factor at 300 K, or is left out if it's over 0.04 eV away and flat in some direction. A polaron's mass is the conductivity mass times the factor that Feynman's whole solution gives for the ellipsoid that best fits its band.", "The remaining notes are on the crystal's structure and ground state.", "The crystal's relaxation moved far from the starting structure.", "The crystal lies 27 meV per atom above another structure of this formula, one from our own calculations in space group P2_1/c too but with its atoms arranged differently.", "Another structure of this formula, one from the Materials Project in space group Cmce, lies 19 meV per atom below the crystal.", "Without spin–orbit coupling, a wide gap in r²SCAN of an oxide of Bi is typically within about 10% of the measured edge of absorption."]}, "run_times": {"this_property": ["r²SCAN DFPT Γ-point phonons, permittivity and Born charges with their ground state (18 atoms, 36 k-points, further k-points of its own for the field's response): 46 s on 16 vCPUs (AMD EPYC).", "r²SCAN single point with band energies, 2 runs (18 atoms, 36 k-points): 20 s (bands at 393 k-points) and 27 s (bands at 392 k-points) on 16 vCPUs (AMD EPYC).", "r²SCAN single point with band energies (18 atoms, 36 k-points, bands at 1 k-point): 10 s on 4 vCPUs (AMD EPYC).", "Together these used 25 vCPU-minutes."]}}